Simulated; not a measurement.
{"formula": "CrNiRuGa", "space_group": "F-43m", "property": "magnetocrystalline anisotropy and orbital moments", "method": {"name": "r²SCAN with spin–orbit coupling, by second variation with a local stand-in for r²SCAN's exchange–correlation kernel in the spins' response", "program": "dft", "known_error": "We haven't tested its orbital moments against measurements."}, "notes": ["Orbital moments are means over a site's atoms, within atomic spheres, in second variation, and positive where parallel to the atom's spin.", "The finest k-mesh has 729 points, with 41 empty bands and a smearing of 0.1 eV.", "The remaining notes are on the crystal's structure and ground state.", "r²SCAN puts the magnetic metals Cr, Fe and Co too low in energy beside many of their compounds, so one that has been made can seem unstable, most of all where that element is among its competing phases.", "r²SCAN can give a metal moments that are too large, or that the real one lacks, and can choose the wrong order."], "structure": {"cell": {"a": 5.877}, "sites": [["Cr", "4a", 0, 0, 0], ["Ni", "4c", 0.25, 0.25, 0.25], ["Ru", "4d", 0.75, 0.75, 0.75], ["Ga", "4b", 0.5, 0.5, 0.5]], "relaxed_in": "r²SCAN", "starting_structure": "a calculated one from the Open Quantum Materials Database"}, "values": {"anisotropy_constant_MJ_per_m3": null, "spin_magnetisation_T": 0.7, "orbital_moments_μB": {"spins along a": {"Cr": -0.011, "Ni": 0.027, "Ru": 0.023}}}, "ground_state": {"method": "r²SCAN", "program": "dft", "energy_above_hull_meV_per_atom": 29, "magnetic_order": "ferromagnetic"}, "notes_on_the_results": {"notes": ["Spin–orbit coupling is added to the collinear state by second variation. In r²SCAN the spin moments within atomic spheres are Cr 2.45, Ni 0.66, Ru −0.08 μB.", "The crystal and its order are cubic, so to second order in the coupling no direction is favoured. The fourth-order constant that is left isn't calculated. In a metal it is usually some hundredths of a MJ/m³, but can be much more where an atom has a large orbital moment."]}, "run_times": {"this_property": ["r²SCAN single point with force-theorem magnetic anisotropy (4 atoms, 9×9×9 k-mesh, spin-polarised): 24 s on 4 vCPUs (AMD EPYC)."]}}